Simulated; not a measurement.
{"formula": "KVO2(SO4)·3H2O", "space_group": "P2_1", "property": "spin–orbit splittings at the band edges", "method": {"name": "r²SCAN with spin–orbit coupling", "program": "dft", "known_error": "In our tests on 11 semiconductors with no atom heavier than tellurium, r²SCAN's split-off energies were typically 5% under the measured ones (in Carrier and Wei, arXiv:cond-mat/0403409), while its gaps are usually too narrow, and its spin splittings have had only one test against measurement (Sakano et al., arXiv:1205.3005)."}, "notes": ["The bands, and so the gap, were made self-consistent with spin–orbit coupling, with no atom moved.", "Coordinates of k are in the reciprocal axes of the conventional cell.", "The remaining notes are on the crystal's structure and ground state.", "In a chromate or an alkali metal's vanadate, the gap in r²SCAN can be too wide, as four were by 15 to 23% in our tests."], "structure": {"cell": {"a": 6.199, "b": 9.666, "c": 6.536, "beta": 107.1}, "sites": [["K", "2a", 0.1963, 0, 0.1868], ["V", "2a", 0.1162, 0.3459, 0.3747], ["H", "2a", 0.0368, 0.1131, 0.6584], ["H", "2a", 0.1841, 0.6174, 0.2606], ["H", "2a", 0.2677, 0.5583, 0.6941], ["H", "2a", 0.3095, 0.4229, 0.8201], ["H", "2a", 0.3914, 0.6937, 0.0764], ["H", "2a", 0.4722, 0.2015, 0.6862], ["S", "2a", 0.4189, 0.8516, 0.7338], ["O", "2a", 0.0418, 0.2903, 0.1325], ["O", "2a", 0.0571, 0.5579, 0.2744], ["O", "2a", 0.1834, 0.2048, 0.5209], ["O", "2a", 0.1849, 0.8739, 0.5833], ["O", "2a", 0.2059, 0.4654, 0.6939], ["O", "2a", 0.3765, 0.716, 0.2162], ["O", "2a", 0.4328, 0.3993, 0.3982], ["O", "2a", 0.4535, 0.7044, 0.7852], ["O", "2a", 0.4555, 0.9378, 0.9228]], "relaxed_in": "r²SCAN", "starting_structure": "a calculated one from the Materials Project"}, "values": {"r²SCAN_gap_without_the_coupling_eV": 3.29, "r²SCAN_gap_with_the_coupling_eV": 3.29, "valence_top_at": "near k = (0.25, 0, 0.08)", "conduction_bottom_at": "zone-boundary point k = (0.5, 0, 0)", "valence_spin_splitting_meV": 3, "conduction_spin_splitting_meV": 0, "conduction_spin_splitting_coefficient_α_eV_Å": "under 0.05"}, "ground_state": {"method": "r²SCAN", "program": "dft", "energy_above_hull_meV_per_atom": 3, "magnetic_order": "none"}, "notes_on_the_results": {"notes": ["Without the coupling, neither edge is a threefold level that lies clear of the other bands, so no split-off energy is given.", "Spins at the valence edge: the band's two branches lie 2.8 meV apart. The edge is a valley away from the k-points at which time reversal makes them meet, so it has no linear coefficient.", "Spins at the conduction edge: the band's two branches lie within 1 meV of each other. Near the zone-boundary point k = (0.5, 0, 0) they have no splitting that is linear in k, or one with a coefficient under 0.05 eV Å. The fit gives about 0.023, which is too small to be resolved here."]}, "run_times": {"this_property": ["r²SCAN+SOC single point with band energies (36 atoms, 24 k-points, with a search for the band edges over many further k-points): 2.4 min on 16 vCPUs (AMD EPYC)."]}}